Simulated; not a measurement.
{"formula": "NbNiRuZn", "space_group": "F-43m", "property": "relaxed structure and formation energy", "method": {"name": "r²SCAN", "program": "dft", "known_error": "On magnetic metals in our tests, it missed measured formation enthalpies by 0.08 eV per atom and volumes by 2% on average. Its competing phases and elements may have used any of our builds. Put on one zero, their energies agreed within 0.13 meV per atom in nine of ten, but about one magnetic run in fifty ended in another state."}, "notes": ["A learned potential took the relaxation's first steps, and DFT finished it. No distortion of lower symmetry was looked for, except any that an order of spins or orbitals brings, so the crystal may be unstable against one.", "The hull is built from a list of measured and predicted phases of these elements, in the same method. Most of those were relaxed by a learned potential and then loosely by DFT, which in a few left the potential's cell as it was.", "In our tests the cohesive energies of 22 transition metals missed by 0.4 eV per atom on average, and a compound carries its elements' errors in proportion.", "The states at the Fermi level are averaged over about 0.1 eV.", "Our list of phases has no other structure of this formula, so none was compared."], "caution": "Some of these results are doubtful; see the notes after them.", "values": {"formation_energy_eV_per_atom": -0.239, "energy_above_hull_meV_per_atom": 72, "cohesive_energy_eV_per_atom": 4.95, "band_gap_eV": 0.0, "states_at_fermi_level_per_eV_per_atom": 0.63, "unenhanced_sommerfeld_coefficient_mJ_per_K2_per_mol_of_atoms": 1.49, "density_g_per_cm3": 9.5, "volume_Å3_per_atom": 13.89, "magnetic_order": "ferromagnetic", "kind_of_order_is_decided_in_this_method": true, "net_moment_μB_per_formula_unit": 0.71, "dimensions_of_bonding": 3, "is_polar": false, "nearest_neighbours_Å": {"Nb–Ni": 2.62, "Nb–Ru": 2.62, "Ni–Zn": 2.62}, "neighbours": {"Nb": "4 Ni at 2.62 Å, 4 Ru at 2.62 Å and 6 Zn at 3.03 Å", "Ni": "4 Nb at 2.62 Å, 4 Zn at 2.62 Å and 6 Ru at 3.03 Å", "Ru": "4 Nb at 2.62 Å, 4 Zn at 2.62 Å and 6 Ni at 3.03 Å", "Zn": "4 Ni at 2.62 Å, 4 Ru at 2.62 Å and 6 Nb at 3.03 Å"}, "lowest_mixture_of_other_formulas": [{"formula": "Nb3Ru4Zn", "space_group": "I4/mmm", "share_of_atoms": 0.5, "formation_energy_eV_per_atom": -0.362, "structure_is_by_analogy": true}, {"formula": "NbNi5Zn2", "space_group": "I4/mmm", "share_of_atoms": 0.3, "formation_energy_eV_per_atom": -0.269, "structure_is_from": "Alexandria"}, {"formula": "NiZn", "space_group": "P4/mmm", "share_of_atoms": 0.125, "formation_energy_eV_per_atom": -0.254, "structure_is_from": "the Materials Project"}, {"formula": "NbZn2", "space_group": "P6_3/mmc", "share_of_atoms": 0.075, "formation_energy_eV_per_atom": -0.232, "structure_is_from": "the Materials Project"}], "energy_above_that_mixture_meV_per_atom": 72}, "structure": {"cell": {"a": 6.057}, "sites": [["Nb", "4a", 0, 0, 0], ["Ni", "4c", 0.25, 0.25, 0.25], ["Ru", "4d", 0.75, 0.75, 0.75], ["Zn", "4b", 0.5, 0.5, 0.5]], "relaxed_in": "r²SCAN", "before_relaxation": {"source": "a calculated one from the Open Quantum Materials Database", "space_group": "F-43m", "cell": {"a": 6.103}, "sites": [["Nb", "4a", 0, 0, 0], ["Ni", "4c", 0.25, 0.25, 0.25], ["Ru", "4d", 0.75, 0.75, 0.75], ["Zn", "4b", 0.5, 0.5, 0.5]]}}, "notes_on_the_results": {"notes": ["The formation energy is relative to bcc Nb, ferromagnetic fcc Ni, hcp Ru and hcp Zn.", "DFT often gives a metal weak moments that the real one lacks, so this one's may not be real."]}, "run_times": {"relaxation_and_ground_state": ["The learned potential PET-OMat, first guess at the structure, which DFT may not use (4 atoms): 10 s on 4 vCPUs (Intel Xeon).", "r²SCAN single point, 5 runs: from 6 s (4 atoms, 8×8×8 k-mesh, light settings) to 69 s (16 atoms, 128 k-points, spin-polarised, light settings) on 4 vCPUs (Intel Xeon), summing to 2.0 min.", "r²SCAN relaxation, 2 runs (4 atoms, 5 steps): 19 s (9×9×9 k-mesh, spin-polarised) and 25 s (16×16×16 k-mesh) on 4 vCPUs (Intel Xeon).", "r²SCAN relaxation (4 atoms, 16×16×16 k-mesh, spin-polarised, 4 steps): 11 s on 16 vCPUs (AMD EPYC).", "r²SCAN single point (8 atoms, 256 k-points, spin-polarised, light settings): 3.3 min on 4 vCPUs (Intel Xeon).", "r²SCAN single point with band energies (4 atoms, 16×16×16 k-mesh, bands at 132 k-points, spin-polarised): 37 s on 4 vCPUs (Intel Xeon).", "Together these used 30 vCPU-minutes."]}}